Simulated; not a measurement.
{"formula": "Ba2AuGa5", "space_group": "Cmcm", "property": "electric field gradients and quadrupole couplings", "method": {"name": "r²SCAN", "program": "dft", "known_error": "These runs use's own PAW data, which differ from the ground state's."}, "notes": ["The gradients are for atoms at rest. Vzz is the tensor's principal value of largest size. A coupling is the size of eQVzz/h, for the isotope's tabulated quadrupole moment Q (Stone, IAEA, INDC(NDS)-0833, 2021). A site's number counts its element's sites in the structure's order.", "Spin–orbit coupling is left out, which can move the gradients at and beside Au. In our tests it moved some heavy elements' by next to nothing, and Bi's in Bi₂Se₃ by over half."], "caution": "The crystal's structure or ground state is in some doubt; see the notes after the results.", "values": {"sites": {"Ba1": {"Vzz_1e21_V_per_m2": 8.12, "asymmetry": 0.26, "isotope": "137Ba", "quadrupole_coupling_size_MHz": 46.3, "highest_NQR_line_MHz": 23.4}, "Ba2": {"Vzz_1e21_V_per_m2": 1.93, "asymmetry": 0.3, "isotope": "137Ba", "quadrupole_coupling_size_MHz": 11.0, "highest_NQR_line_MHz": 5.6}, "Au": {"Vzz_1e21_V_per_m2": 51.0, "asymmetry": 0.44, "Vzz_axis": "along a", "isotope": "197Au", "quadrupole_coupling_size_MHz": 674, "highest_NQR_line_MHz": 348}, "Ga1": {"Vzz_1e21_V_per_m2": -8.91, "asymmetry": 0.59, "isotope": "69Ga", "quadrupole_coupling_size_MHz": 36.9, "highest_NQR_line_MHz": 19.5}, "Ga2": {"Vzz_1e21_V_per_m2": 8.57, "asymmetry": 0.29, "isotope": "69Ga", "quadrupole_coupling_size_MHz": 35.4, "highest_NQR_line_MHz": 18.0}, "Ga3": {"Vzz_1e21_V_per_m2": 5.03, "asymmetry": 0.08, "isotope": "69Ga", "quadrupole_coupling_size_MHz": 20.8, "highest_NQR_line_MHz": 10.4}}}, "structure": {"cell": {"a": 4.391, "b": 19.898, "c": 9.298}, "sites": [["Ba", "4a", 0, 0, 0], ["Ba", "4c", 0, 0.2131, 0.25], ["Au", "4c", 0, 0.5702, 0.25], ["Ga", "4c", 0, 0.4256, 0.25], ["Ga", "8f", 0, 0.1654, 0.6155], ["Ga", "8f", 0, 0.3656, 0.5043]], "relaxed_in": "r²SCAN", "starting_structure": "a guess, made by putting other elements into a known structure and scaling its cell"}, "ground_state": {"method": "r²SCAN", "program": "dft", "energy_above_hull_meV_per_atom": 44, "magnetic_order": "none"}, "notes_on_the_results": {"notes": ["By Löwdin's projections in the DFT code, Au's d orbitals hold 9.64 electrons, and dxy + dx²−y² − (dxz + dyz)/2 − dz² is −0.06, with z along the axis of Vzz. These counts move charge from anions to cations, so they compare only between sites with like neighbours, and to about 0.03 electron. A positive imbalance makes Vzz more positive, but uneven p orbitals, which aren't counted, often outweigh it.", "The gradient at Au is less sure than the known error says. Those of linear gold(I) were 11 to 38% too small, and those of square-planar gold(III) up to 1.9 mm/s off, most of all where the measured one is near zero.", "At Ba1, Ba2, Ga1, Ga2 and Ga3, a coarser mesh of k-points may change the gradient by up to a quarter, or by 0.04 × 10²¹ V/m² where it is small.", "The remaining notes are on the crystal's structure and ground state.", "The crystal's relaxation moved far from the starting structure."]}, "run_times": {"this_property": ["r²SCAN single point with electric field gradients (16 atoms, 600 k-points): 2.6 min on 4 vCPUs (Intel Xeon).", "r²SCAN single point with electric field gradients on a coarser k-mesh as a check (16 atoms, 240 k-points): 74 s on 4 vCPUs (Intel Xeon).", "r²SCAN single point (16 atoms, 240 k-points): 29 s on 16 vCPUs (Intel Xeon).", "Together these used 23 vCPU-minutes."]}}